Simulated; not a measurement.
{"formula": "CaFeOSe", "space_group": "Cmc2_1", "property": "Bader charges", "method": {"name": "r²SCAN, with Bader's analysis of the density", "program": "our DFT code", "known_error": "In our tests on over 100 crystals, our DFT code's and VASP's mean charges of an element differed by 0.01 e in the median, and by about 0.3 e at most, in perchlorates, where our DFT code's match a calculation with all the electrons."}, "notes": ["A Bader charge is not an oxidation state: in a salt it's usually smaller, and in an alloy it also counts how the atoms share the space.", "Our own script averages the atoms' charges, and gives any maximum of the density on a bond between two like atoms of a non-metal or metalloid to those atoms.", "The remaining notes are on the crystal's structure and ground state.", "r²SCAN can choose the wrong magnetic order, or give one to a crystal that really has none.", "r²SCAN puts the magnetic metals Cr, Fe and Co too low in energy beside many of their compounds, so this crystal's energy above the hull may be too high."], "caution": "The crystal's structure or ground state is in some doubt; see the notes after the results.", "structure": {"cell": {"a": 3.907, "b": 13.053, "c": 5.897}, "sites": [["Ca", "4a", 0, 0.168, 0], ["Fe", "4a", 0, 0.4571, 0.1395], ["O", "4a", 0, 0.4253, 0.4539], ["Se", "4a", 0, 0.1532, 0.4969]], "relaxed_in": "r²SCAN", "starting_structure": "a calculated one from the Open Quantum Materials Database"}, "values": {"mean_charges_e": {"Ca": 1.54, "Fe": 1.14, "O": -1.37, "Se": -1.32}, "mean_basin_volumes_Å3": {"Ca": 13.2, "Fe": 13.1, "O": 14.9, "Se": 33.9}}, "ground_state": {"method": "r²SCAN", "program": "our DFT code", "energy_above_hull_meV_per_atom": 45, "magnetic_order": "antiferromagnetic"}, "notes_on_the_results": {"notes": ["The remaining notes are on the crystal's structure and ground state.", "Without a U, the gap in r²SCAN of a compound with moments on an open d shell can be several times too narrow."]}, "run_times": {"this_property": ["Our DFT code, r²SCAN single point with Bader charges (8 atoms, 320 k-points, spin-polarised): 27 s on 16 vCPUs (AMD EPYC)."]}}